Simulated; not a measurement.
{"formula": "C10H15ClN4O2S", "space_group": "P-1", "property": "effective masses", "method": {"name": "r²SCAN+rVV10 without spin–orbit coupling or phonons, as the bare bands' conductivity masses, averaged over each edge's carriers at 300 K", "program": "The DFT code and BoltzTraP2 26.3.1"}, "notes": ["A carrier's mass is the harmonic mean over directions.", "The distance to the next band is the least at one k-point, among the states within 0.1 eV of the edge.", "A density-of-states mass gives the effective density of states at 300 K, and can lie under the conductivity mass where a band isn't parabolic.", "Values are capped at 50 mₑ. A heavier mass is only rough, and the interpolation's noise can make it far too light.", "Coordinates of k are in the reciprocal axes of the conventional cell."], "caution": "Some of these results are doubtful; see the notes after them.", "structure": {"cell": {"a": 7.555, "b": 7.925, "c": 12.3, "alpha": 76.02, "beta": 77.1, "gamma": 63.02}, "sites": [["C", "2i", 0.0312, 0.2943, 0.196], ["C", "2i", 0.0315, 0.0194, 0.684], ["C", "2i", 0.0881, 0.9701, 0.2108], ["C", "2i", 0.0891, 0.6868, 0.7016], ["C", "2i", 0.1254, 0.8452, 0.6396], ["C", "2i", 0.1814, 0.7952, 0.1574], ["C", "2i", 0.1784, 0.4971, 0.6611], ["C", "2i", 0.258, 0.8293, 0.5342], ["C", "2i", 0.42, 0.1398, 0.3254], ["C", "2i", 0.4249, 0.7326, 0.8519], ["H", "2i", 0.0638, 0.4097, 0.1427], ["H", "2i", 0.0676, 0.7813, 0.1226], ["H", "2i", 0.0958, 0.4136, 0.7076], ["H", "2i", 0.1416, 0.1504, 0.5578], ["H", "2i", 0.1998, 0.1255, 0.0772], ["H", "2i", 0.168, 0.5152, 0.5717], ["H", "2i", 0.2412, 0.667, 0.2204], ["H", "2i", 0.3015, 0.8008, 0.0905], ["H", "2i", 0.2822, 0.7967, 0.9043], ["H", "2i", 0.3402, 0.6918, 0.5046], ["H", "2i", 0.3888, 0.3549, 0.7567], ["H", "2i", 0.4134, 0.0102, 0.8047], ["H", "2i", 0.419, 0.6349, 0.8054], ["H", "2i", 0.4577, 0.3481, 0.0929], ["H", "2i", 0.4912, 0.8414, 0.3583], ["O", "2i", 0.0511, 0.1788, 0.6311], ["O", "2i", 0.3869, 0.3931, 0.6746], ["N", "2i", 0.1138, 0.1275, 0.1562], ["N", "2i", 0.277, 0.9827, 0.479], ["N", "2i", 0.4025, 0.9744, 0.3837], ["N", "2i", 0.4615, 0.8854, 0.7736], ["S", "2i", 0.3034, 0.3472, 0.3756], ["Cl", "2i", 0.3068, 0.2287, 0.9189]], "relaxed_in": "r²SCAN+rVV10", "starting_structure": "a measured one from the Crystallography Open Database"}, "values": {"electron_mass_mₑ": 7.7, "electron_masses_by_direction_mₑ": {"along a": 2.9, "at 7° from the normal to the ac plane": 36, "at 2° from the normal to the ab plane": "over 50"}, "electron_density_of_states_mass_mₑ": 7.0, "effective_density_of_conduction_states_at_300_K_per_cm3": 4.7e+20, "conduction_bottom_at": "zone-boundary point k = (0, 0, 0.5)", "distance_to_the_next_conduction_band_eV": 0.15, "hole_mass_mₑ": 38, "hole_masses_by_direction_mₑ": {"at 10° from [1−10]": 17, "at 19° from a": "over 50", "at 3° from the normal to the ab plane": "over 50"}, "hole_density_of_states_mass_mₑ": 15, "effective_density_of_valence_states_at_300_K_per_cm3": 1.5e+21, "valence_top_at": "zone-boundary point k = (0.5, 0.5, 0.5)", "distance_to_the_next_valence_band_eV": 0.0}, "ground_state": {"method": "r²SCAN+rVV10", "program": "dft", "energy_above_hull_meV_per_atom": 216, "magnetic_order": "none"}, "notes_on_the_results": {"notes": ["Electrons, whose edge lies at the zone-boundary point k = (0, 0, 0.5): 2.89 mₑ along a, 35.7 at 7° from the normal to the ac plane and 59 at 2° from the normal to the ab plane, with a harmonic mean of 7.68. Their density-of-states mass, with all bands and valleys, is 7.05 mₑ. At the edge's own wavevector, the next band lies 0.31 eV higher. Among the states within 0.1 eV of the edge, that vertical distance falls to about 0.15 eV.", "Holes, whose edge lies at the zone-boundary point k = (0.5, 0.5, 0.5): 17.4 mₑ at 10° from [1−10], 59 at 19° from a and 230 at 3° from the normal to the ab plane, with a harmonic mean of 38.1. Their density-of-states mass, with all bands and valleys, is 15.0 mₑ. At the edge's own wavevector, the next band lies 0.09 eV lower. Among the states within 0.1 eV of the edge, that vertical distance falls to zero.", "HSE06 puts the valence top at zone-boundary point k = (0.5, 0.5, 0), so the holes' masses may differ from these.", "The remaining notes are on the crystal's structure and ground state.", "In our tests on crystals of molecules, so narrow a gap in r²SCAN+rVV10 was typically 25 to 40% narrower than HSE06's, which may itself be too narrow."], "on_the_method": {"known_error": "We have no test on crystals of molecules or on bands as narrow as its electrons' and holes', whose masses depend strongly on the functional, and whose real carriers often hop as small polarons."}}, "run_times": {"this_property": ["r²SCAN+rVV10 single point with band energies, 5 runs (66 atoms, 18 k-points): from 14 s (bands at 1 k-point) to 78 s (bands at 320 k-points) on 16 vCPUs (Intel Xeon), summing to 3.9 min.", "BoltzTraP2, band interpolation and Boltzmann transport (66 atoms, 7 bands, 272 irreducible k-points): 3 s on 4 vCPUs (AMD EPYC).", "Together these used 63 vCPU-minutes."]}}